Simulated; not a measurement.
{"formula": "HgCdS2", "space_group": "P-4m2", "property": "band gap", "method": {"name": "HSE06, without phonons or spin–orbit coupling, but for the values that name the coupling", "program": "dft", "known_error": "In our tests on 150 semiconductors to which it gave 1 to 4 eV, HSE06 missed the measured gap by 0.3 eV on average, and was up to about 1 eV too narrow in ionic ones."}, "notes": ["The change that spin–orbit coupling makes to the gap is from HSE06 made self-consistent with it."], "structure": {"cell": {"a": 4.16, "c": 5.85}, "sites": [["Hg", "1a", 0, 0, 0], ["Cd", "1c", 0.5, 0.5, 0.5], ["S", "2g", 0, 0.5, 0.2533]], "relaxed_in": "r²SCAN+rVV10", "starting_structure": "a calculated one from the Open Quantum Materials Database"}, "values": {"band_gap_eV": 1.23, "gap_type": "direct", "valence_top_at": "Γ", "conduction_bottom_at": "Γ", "least_direct_gap_eV": 1.23, "band_gap_with_spin_orbit_eV": 1.22, "least_direct_gap_with_spin_orbit_eV": 1.22}, "ground_state": {"method": "r²SCAN+rVV10", "program": "dft", "energy_above_hull_meV_per_atom": 26, "band_gap_eV": 0.6, "band_gap_with_spin_orbit_eV": 0.58, "magnetic_order": "none"}, "run_times": {"this_property": ["HSE06 single point, 2 runs (4 atoms): 6 s (32 k-points) and 10 s (245 k-points) on 16 vCPUs (AMD EPYC).", "HSE06+SOC single point (4 atoms, 32 k-points): 14 s on 16 vCPUs (AMD EPYC).", "Together these used 8.0 vCPU-minutes."]}}